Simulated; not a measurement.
{"series": "The ions of Rh(cod)X, in the gas", "what_changes": "the ligand X", "about": "These values are gathered from the members' own records, and the series may have further members that aren't given here. A pair of members is compared in the methods that have both. The methods disagree on it if two put it in opposite orders, each by more than any stated margin, and it's otherwise too close to tell if one is within that margin. Signs are counted likewise. A percentage is null where the mean size is within the margin. Agreement between methods doesn't show that they're right.", "quantities": [{"quantity": "the vertical ionisation energy, in eV", "methods_and_checks": ["Single points in PySCF, in a triple-zeta basis with diffuse functions (quadruple zeta for CCSD(T)), on ωB97X-D3(BJ) structures, with a shared spin–orbit shift and, unless the value is vertical, zero-point energy. A member may never have been made. The check that follows covers only the members that are marked as within it. On 24 measured vertical ionisation energies of transition metals' compounds (d⁰ and d¹⁰ halides and oxides, metallocenes and two carbonyls), ωB97M-V is off by a mean of 0.22 eV (2.3%), which passes the limit of 5% that was set beforehand, as do its trends."], "members": [{"member": "RhCp(cod) (X = Cp)", "ωB97M-V": 7.04, "PBE0-D3(BJ)": 6.92, "r²SCAN-D4": 6.88, "B2GP-PLYP-D3(BJ)": 7.04}, {"member": "Rh(MeCp)(cod) (X = MeCp, methylcyclopentadienyl)", "ωB97M-V": 6.95, "PBE0-D3(BJ)": 6.82, "r²SCAN-D4": 6.77, "B2GP-PLYP-D3(BJ)": 6.94}, {"member": "Rh(EtCp)(cod) (X = EtCp, ethylcyclopentadienyl)", "ωB97M-V": 6.88, "PBE0-D3(BJ)": 6.75, "r²SCAN-D4": 6.7, "B2GP-PLYP-D3(BJ)": 6.87}, {"member": "Rh(C5Me5)(cod) (X = C5Me5, pentamethylcyclopentadienyl)", "ωB97M-V": 6.46, "PBE0-D3(BJ)": 6.31, "r²SCAN-D4": 6.24, "B2GP-PLYP-D3(BJ)": 6.42}, {"member": "Rh(acac)(cod) (X = acac, acetylacetonato)", "ωB97M-V": 7.08, "PBE0-D3(BJ)": 6.95, "r²SCAN-D4": 6.93, "B2GP-PLYP-D3(BJ)": 7.33}, {"member": "Rh(hfac)(cod) (X = hfac, hexafluoroacetylacetonato)", "ωB97M-V": 7.76, "PBE0-D3(BJ)": 7.65, "r²SCAN-D4": 7.63, "B2GP-PLYP-D3(BJ)": 8.01}, {"member": "Rh(Me-amd)(cod) (X = Me-amd, N,N'-dimethylacetamidinato)", "ωB97M-V": 6.82, "PBE0-D3(BJ)": 6.69, "r²SCAN-D4": 6.64, "B2GP-PLYP-D3(BJ)": 7.07}], "agreement": {"margin": 0.05, "all methods": {"on_each_member's_sign": {"agree": 7, "disagree": 0}, "on_each_pair's_order": {"agree": 17, "disagree": 2, "too_close_to_tell": 2}}, "PBE0-D3(BJ) against ωB97M-V": {"on_each_member's_sign": {"agree": 7, "disagree": 0}, "on_each_pair's_order": {"agree": 20, "disagree": 0, "too_close_to_tell": 1}, "mean_difference": -0.129, "mean_absolute_difference_as_percent_of_the_mean_size": 1.8, "mean_absolute_difference_in_changes_between_members_as_percent_of_their_mean_size": 3.1}, "r²SCAN-D4 against ωB97M-V": {"on_each_member's_sign": {"agree": 7, "disagree": 0}, "on_each_pair's_order": {"agree": 20, "disagree": 0, "too_close_to_tell": 1}, "mean_difference": -0.171, "mean_absolute_difference_as_percent_of_the_mean_size": 2.4, "mean_absolute_difference_in_changes_between_members_as_percent_of_their_mean_size": 7.6}, "B2GP-PLYP-D3(BJ) against ωB97M-V": {"on_each_member's_sign": {"agree": 7, "disagree": 0}, "on_each_pair's_order": {"agree": 17, "disagree": 2, "too_close_to_tell": 2}, "mean_difference": 0.0986, "mean_absolute_difference_as_percent_of_the_mean_size": 1.7, "mean_absolute_difference_in_changes_between_members_as_percent_of_their_mean_size": 36.0}}}, {"quantity": "the adiabatic ionisation energy, in eV", "methods_and_checks": ["Single points in PySCF, in a triple-zeta basis with diffuse functions (quadruple zeta for CCSD(T)), on ωB97X-D3(BJ) structures, with a shared spin–orbit shift and, unless the value is vertical, zero-point energy. A member may never have been made. Each ion has the lowest form that any start reached. Other isomers weren't searched for, and may lie lower. The check that follows covers only the members that are marked as within it. On 23 measured adiabatic ionisation energies of transition metals' compounds (small oxides, carbonyls, Cp compounds and three monofluorides), ωB97M-V is off by a mean of 0.22 eV (2.9%), which passes the limit of 5% that was set beforehand, as do its trends."], "members": [{"member": "RhCp(cod) (X = Cp)", "ωB97M-V": 6.5, "PBE0-D3(BJ)": 6.49, "r²SCAN-D4": 6.51, "B2GP-PLYP-D3(BJ)": 6.74}, {"member": "Rh(MeCp)(cod) (X = MeCp, methylcyclopentadienyl)", "ωB97M-V": 6.4, "PBE0-D3(BJ)": 6.38, "r²SCAN-D4": 6.38, "B2GP-PLYP-D3(BJ)": 6.62}, {"member": "Rh(EtCp)(cod) (X = EtCp, ethylcyclopentadienyl)", "ωB97M-V": 6.37, "PBE0-D3(BJ)": 6.35, "r²SCAN-D4": 6.35, "B2GP-PLYP-D3(BJ)": 6.59}, {"member": "Rh(C5Me5)(cod) (X = C5Me5, pentamethylcyclopentadienyl)", "ωB97M-V": 5.99, "PBE0-D3(BJ)": 5.94, "r²SCAN-D4": 5.91, "B2GP-PLYP-D3(BJ)": 6.13}, {"member": "Rh(acac)(cod) (X = acac, acetylacetonato)", "ωB97M-V": 6.83, "PBE0-D3(BJ)": 6.78, "r²SCAN-D4": 6.8, "B2GP-PLYP-D3(BJ)": 7.17}, {"member": "Rh(hfac)(cod) (X = hfac, hexafluoroacetylacetonato)", "ωB97M-V": 7.5, "PBE0-D3(BJ)": 7.46, "r²SCAN-D4": 7.49, "B2GP-PLYP-D3(BJ)": 7.85}, {"member": "Rh(Me-amd)(cod) (X = Me-amd, N,N'-dimethylacetamidinato)", "ωB97M-V": 6.41, "PBE0-D3(BJ)": 6.32, "r²SCAN-D4": 6.29, "B2GP-PLYP-D3(BJ)": 6.84}], "agreement": {"margin": 0.05, "all methods": {"on_each_member's_sign": {"agree": 7, "disagree": 0}, "on_each_pair's_order": {"agree": 17, "disagree": 3, "too_close_to_tell": 1}}, "PBE0-D3(BJ) against ωB97M-V": {"on_each_member's_sign": {"agree": 7, "disagree": 0}, "on_each_pair's_order": {"agree": 18, "disagree": 0, "too_close_to_tell": 3}, "mean_difference": -0.04, "mean_absolute_difference_as_percent_of_the_mean_size": 0.6, "mean_absolute_difference_in_changes_between_members_as_percent_of_their_mean_size": 5.9}, "r²SCAN-D4 against ωB97M-V": {"on_each_member's_sign": {"agree": 7, "disagree": 0}, "on_each_pair's_order": {"agree": 18, "disagree": 0, "too_close_to_tell": 3}, "mean_difference": -0.0386, "mean_absolute_difference_as_percent_of_the_mean_size": 0.6, "mean_absolute_difference_in_changes_between_members_as_percent_of_their_mean_size": 9.7}, "B2GP-PLYP-D3(BJ) against ωB97M-V": {"on_each_member's_sign": {"agree": 7, "disagree": 0}, "on_each_pair's_order": {"agree": 17, "disagree": 1, "too_close_to_tell": 3}, "mean_difference": 0.277, "mean_absolute_difference_as_percent_of_the_mean_size": 4.2, "mean_absolute_difference_in_changes_between_members_as_percent_of_their_mean_size": 22.5}}}, {"quantity": "the adiabatic electron affinity, in eV", "methods_and_checks": ["Single points in PySCF, in a triple-zeta basis with diffuse functions (quadruple zeta for CCSD(T)), on ωB97X-D3(BJ) structures, with a shared spin–orbit shift and, unless the value is vertical, zero-point energy. A member may never have been made. Each ion has the lowest form that any start reached. Other isomers weren't searched for, and may lie lower. The check that follows covers only the members that are marked as within it. On 36 measured adiabatic electron affinities of transition metals' compounds (mostly oxides and carbonyls, with only two halides), ωB97M-V is off by a mean of 0.20 eV (9.8%), which passes the limit of 12% that was set beforehand, as do its trends."], "members": [{"member": "RhCp(cod) (X = Cp)", "note": "In ωB97M-V the anion lies above the neutral and a free electron, so it's at best metastable.", "ωB97M-V": -0.26, "PBE0-D3(BJ)": -0.28, "r²SCAN-D4": -0.15, "B2GP-PLYP-D3(BJ)": -0.37}, {"member": "Rh(MeCp)(cod) (X = MeCp, methylcyclopentadienyl)", "note": "In ωB97M-V the anion lies above the neutral and a free electron, so it's at best metastable.", "ωB97M-V": -0.3, "PBE0-D3(BJ)": -0.33, "r²SCAN-D4": -0.2, "B2GP-PLYP-D3(BJ)": -0.42}, {"member": "Rh(EtCp)(cod) (X = EtCp, ethylcyclopentadienyl)", "note": "In ωB97M-V the anion lies above the neutral and a free electron, so it's at best metastable.", "ωB97M-V": -0.29, "PBE0-D3(BJ)": -0.31, "r²SCAN-D4": -0.17, "B2GP-PLYP-D3(BJ)": -0.4}, {"member": "Rh(C5Me5)(cod) (X = C5Me5, pentamethylcyclopentadienyl)", "note": "The lowest form found of Rh(C5Me5)(cod)⁻ doesn't hold its electron in ωB97M-V."}, {"member": "Rh(acac)(cod) (X = acac, acetylacetonato)", "note": "In ωB97M-V the anion lies above the neutral and a free electron, so it's at best metastable.", "ωB97M-V": -0.08, "PBE0-D3(BJ)": -0.08, "r²SCAN-D4": -0.01, "B2GP-PLYP-D3(BJ)": -0.04}, {"member": "Rh(hfac)(cod) (X = hfac, hexafluoroacetylacetonato)", "ωB97M-V": 1.42, "PBE0-D3(BJ)": 1.5, "r²SCAN-D4": 1.61, "B2GP-PLYP-D3(BJ)": 1.4}, {"member": "Rh(Me-amd)(cod) (X = Me-amd, N,N'-dimethylacetamidinato)", "note": "In ωB97M-V the anion lies above the neutral and a free electron, so it's at best metastable.", "ωB97M-V": -0.31, "PBE0-D3(BJ)": -0.3, "r²SCAN-D4": -0.24, "B2GP-PLYP-D3(BJ)": -0.33}], "agreement": {"margin": 0.05, "all methods": {"on_each_member's_sign": {"agree": 5, "disagree": 0, "too_close_to_tell": 1}, "on_each_pair's_order": {"agree": 9, "disagree": 1, "too_close_to_tell": 5}}, "PBE0-D3(BJ) against ωB97M-V": {"on_each_member's_sign": {"agree": 6, "disagree": 0}, "on_each_pair's_order": {"agree": 9, "disagree": 0, "too_close_to_tell": 6}, "mean_difference": 0.00333, "mean_absolute_difference_as_percent_of_the_mean_size": 6.0, "mean_absolute_difference_in_changes_between_members_as_percent_of_their_mean_size": 7.1}, "r²SCAN-D4 against ωB97M-V": {"on_each_member's_sign": {"agree": 5, "disagree": 0, "too_close_to_tell": 1}, "on_each_pair's_order": {"agree": 9, "disagree": 0, "too_close_to_tell": 6}, "mean_difference": 0.11, "mean_absolute_difference_as_percent_of_the_mean_size": 24.8, "mean_absolute_difference_in_changes_between_members_as_percent_of_their_mean_size": 8.1}, "B2GP-PLYP-D3(BJ) against ωB97M-V": {"on_each_member's_sign": {"agree": 5, "disagree": 0, "too_close_to_tell": 1}, "on_each_pair's_order": {"agree": 9, "disagree": 0, "too_close_to_tell": 6}, "mean_difference": -0.0567, "mean_absolute_difference_as_percent_of_the_mean_size": 15.8, "mean_absolute_difference_in_changes_between_members_as_percent_of_their_mean_size": 12.4}}}, {"quantity": "the peak of the total cross section for ionisation by electrons, in Å²", "methods_and_checks": ["The binary-encounter-Bethe (BEB) model, on PySCF's Hartree–Fock orbitals with its threshold moved to DFT's ionisation energy, or on G₀W₀'s levels from ωB97X-D3(BJ). Both have core potentials beyond Ne. On 1 measured peak cross section of a transition metal's compound, BEB on Hartree–Fock's levels is off by 0.30 Å² (2.0%), but that is too few to judge."], "members": [{"member": "RhCp(cod) (X = Cp)", "BEB on Hartree–Fock's levels": 35.5, "BEB on G₀W₀'s levels": 42.5}, {"member": "Rh(MeCp)(cod) (X = MeCp, methylcyclopentadienyl)", "BEB on Hartree–Fock's levels": 38.1, "BEB on G₀W₀'s levels": 45.5}, {"member": "Rh(EtCp)(cod) (X = EtCp, ethylcyclopentadienyl)", "BEB on Hartree–Fock's levels": 40.6, "BEB on G₀W₀'s levels": 48.5}, {"member": "Rh(C5Me5)(cod) (X = C5Me5, pentamethylcyclopentadienyl)", "BEB on Hartree–Fock's levels": 48.7, "BEB on G₀W₀'s levels": 58.2}, {"member": "Rh(acac)(cod) (X = acac, acetylacetonato)", "BEB on Hartree–Fock's levels": 38.9, "BEB on G₀W₀'s levels": 46.3}, {"member": "Rh(hfac)(cod) (X = hfac, hexafluoroacetylacetonato)", "BEB on Hartree–Fock's levels": 38.2, "BEB on G₀W₀'s levels": 45.9}, {"member": "Rh(Me-amd)(cod) (X = Me-amd, N,N'-dimethylacetamidinato)", "BEB on Hartree–Fock's levels": 39.5, "BEB on G₀W₀'s levels": 47.0}], "agreement": {"BEB on G₀W₀'s levels against BEB on Hartree–Fock's levels": {"on_each_member's_sign": {"agree": 7, "disagree": 0}, "on_each_pair's_order": {"agree": 21, "disagree": 0}, "mean_difference": 7.77, "mean_absolute_difference_as_percent_of_the_mean_size": 19.5, "mean_absolute_difference_in_changes_between_members_as_percent_of_their_mean_size": 19.2}}}, {"quantity": "the mean static electronic polarisability, in Å³", "methods_and_checks": ["ωB97M-V without its VV10 term, in PySCF, with all electrons in x2c-TZVPPall and diffuse functions. The polarisability is the electronic part alone, from the dipole in small static fields. The check that follows covers only the members that are marked as within it. On 16 measured polarisabilities (of hydrides, halides, three metallocenes and OsO4), ωB97M-V is off by a mean of 0.31 Å³ (3.6%), which passes the limit of 6% that was set beforehand, as do its trends."], "members": [{"member": "RhCp(cod) (X = Cp)", "ωB97M-V": 25.8}, {"member": "Rh(MeCp)(cod) (X = MeCp, methylcyclopentadienyl)", "ωB97M-V": 27.7}, {"member": "Rh(EtCp)(cod) (X = EtCp, ethylcyclopentadienyl)", "ωB97M-V": 29.3}, {"member": "Rh(C5Me5)(cod) (X = C5Me5, pentamethylcyclopentadienyl)", "ωB97M-V": 34.9}, {"member": "Rh(acac)(cod) (X = acac, acetylacetonato)", "ωB97M-V": 28.9}, {"member": "Rh(hfac)(cod) (X = hfac, hexafluoroacetylacetonato)", "ωB97M-V": 29.1}, {"member": "Rh(Me-amd)(cod) (X = Me-amd, N,N'-dimethylacetamidinato)", "ωB97M-V": 28.0}]}]}